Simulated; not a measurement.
{"formula": "CeFeSi", "space_group": "P4/nmm", "property": "relaxed structure and formation energy", "method": {"name": "r²SCAN", "program": "dft", "known_error": "On magnetic metals in our tests, it missed measured formation enthalpies by 0.08 eV per atom and volumes by 2% on average. Its competing phases and elements may have used any of our builds."}, "notes": ["A learned potential took the relaxation's first steps, and DFT finished it. No distortion of lower symmetry was looked for, except any that an order of spins or orbitals brings, so the crystal may be unstable against one.", "In our tests the cohesive energies of 22 transition metals missed by 0.4 eV per atom on average, and a compound carries its elements' errors in proportion.", "The states at the Fermi level are averaged over about 0.1 eV.", "The formation energy is relative to fcc Ce, ferromagnetic bcc Fe and diamond Si.", "A real form can lie above another if it is made at high pressure or temperature. DFT can also misrank two forms, as r²SCAN puts rutile above anatase, and hcp Co above bcc.", "r²SCAN leaves the 4f electron of trivalent Ce at the Fermi level, which can make an insulator a metal. A partly filled 4f shell has several states in r²SCAN, and a calculation can end in one that is up to 0.1 eV per atom above the lowest. r²SCAN puts the magnetic metals Cr, Fe and Co too low in energy beside many of their compounds, so one that has been made can seem unstable, most of all where that element is among its competing phases. In our tests, the formation energies of CoSb, Co₂P, Zr₂Co, HfCo₂, FeGe, FeSi and Cr₃Si lay about 0.1 to 0.2 eV per atom above measured ones, but those of Pt's alloys with Cr or Fe (CrPt₃, FePt, FePt₃ and Fe₃Pt) lay about as far below.", "r²SCAN can give a metal moments that are too large, or that the real one lacks, and can choose the wrong order.", "The moment on Ce is the spin alone, without the orbital moment, which opposes the spin and is usually larger."], "caution": "Some of these results are doubtful; see the notes after them.", "values": {"formation_energy_eV_per_atom": -0.473, "energy_above_hull_meV_per_atom": 29, "cohesive_energy_eV_per_atom": 4.91, "band_gap_eV": 0.0, "states_at_fermi_level_per_eV_per_atom": 0.92, "unenhanced_sommerfeld_coefficient_mJ_per_K2_per_mol_of_atoms": 2.18, "density_g_per_cm3": 6.58, "volume_Å3_per_atom": 18.85, "magnetic_order": "antiferromagnetic", "kind_of_order_is_decided_in_this_method": true, "net_moment_μB_per_formula_unit": 0.0, "dimensions_of_bonding": 3, "is_polar": false, "nearest_neighbours_Å": {"Fe–Si": 2.36, "Ce–Fe": 2.95}, "neighbours": {"Ce": "4 Fe at 2.95 Å, 6 Si (4 at 3.06, 1 at 3.27 and 1 at 3.44 Å) and 4 Ce at 3.82 Å", "Fe": "4 Si at 2.36 Å, 4 Fe at 2.90 Å and 4 Ce at 2.95 Å", "Si": "4 Fe at 2.36 Å and 6 Ce (4 at 3.06, 1 at 3.27 and 1 at 3.44 Å)"}, "shortest_distances_of_other_pairs_Å": {"Si–Si": 3.71}, "lowest_mixture_of_other_formulas": [{"formula": "CeSi", "space_group": "Cmcm", "share_of_atoms": 0.667, "formation_energy_eV_per_atom": -0.754, "structure_is_by_analogy": true}, {"formula": "Fe", "share_of_atoms": 0.333}], "energy_above_that_mixture_meV_per_atom": 29}, "structure": {"origin_choice": 2, "cell": {"a": 4.106, "c": 6.709}, "sites": [["Ce", "2c", 0.25, 0.25, 0.315], ["Fe", "2a", 0.75, 0.25, 0], ["Si", "2c", 0.25, 0.25, 0.8278]], "relaxed_in": "r²SCAN", "before_relaxation": {"source": "a calculated one from the Materials Project", "space_group": "P4/nmm", "origin_choice": 2, "cell": {"a": 4.034, "c": 6.738}, "sites": [["Ce", "2c", 0.25, 0.25, 0.3101], ["Fe", "2a", 0.75, 0.25, 0], ["Si", "2c", 0.25, 0.25, 0.8304]]}}, "measured": ["Measurements find no magnetic order, by magnetic susceptibility (a Pauli paramagnet; quoted by Isnard et al., Journal of Synchrotron Radiation, 1999).", "The measured valence of the f ion is 3.23, by L3-edge x-ray absorption, on a powder (Isnard et al., Journal of Synchrotron Radiation, 1999)."], "notes_on_the_results": {"notes": ["The hull is built from a list of measured and predicted phases of these elements, in the same method. Most of those were relaxed by a learned potential and then loosely by DFT, which in a few left the potential's cell as it was. Where a further search of such a phase's structure and magnetic order ended lower and lowers the hull, that result counts.", "Another structure of this formula, one from Alexandria in space group C2/m, lies 10 meV per atom below the crystal. That structure has a formation energy of −0.483 eV per atom and 17.4 Å³ per atom, and is listed with 6 atoms in its primitive cell. On its own mesh of k-points, that structure's gap is zero in r²SCAN.", "The CeSi in the mixture lies 11 meV per atom below a measured form, which is in space group Pnma (COD 1528027).", "The relaxed crystal is itself among the listed phases, one from the Materials Project, and the Materials Project or the COD lists a sample in its space group.", "In its magnetic order, a distortion strains the crystal by up to 0.5% and shifts atoms by up to 0.02 Å, which is averaged out in the structure that is given."]}, "run_times": {"relaxation_and_ground_state": ["r²SCAN single point, 25 runs: from 12 s (6 atoms, 384 k-points, light settings) to 5.7 min (6 atoms, 384 k-points, spin-polarised, light settings) on 4 vCPUs (AMD EPYC), summing to 33 min.", "r²SCAN single point, 12 runs (12 atoms, spin-polarised): from 19 s (196 k-points, light settings) to 55 s (392 k-points) on 16 vCPUs (AMD EPYC), summing to 6.7 min.", "r²SCAN relaxation, 4 runs (spin-polarised): from 63 s (6 atoms, 384 k-points, 8 steps) to 5.5 min (12 atoms, 147 k-points, 9 steps) on 16 vCPUs (AMD EPYC), summing to 9.9 min.", "r²SCAN single point with band energies (12 atoms, 392 k-points, bands at 199 k-points, spin-polarised): 68 s on 16 vCPUs (AMD EPYC).", "Together these used 6.9 vCPU-hours."]}}